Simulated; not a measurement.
{"formula": "MgBeS2", "space_group": "Cm", "property": "elastic stiffness", "method": {"name": "r²SCAN, from the stresses under strains of about 1% with the atoms relaxed, at 0 K", "program": "dft", "known_error": "In our tests of r²SCAN on semiconductors and insulators without moments, the bulk modulus was typically 6% from the measured one (167 crystals), and the shear modulus 4%, mostly too high (57)."}, "notes": ["The constants are the independent ones, in Voigt's notation, with x along a and y in the plane of a and b.", "The first three moduli are a polycrystal's, as Hill's means of Reuss's and Voigt's bounds, and they give the sound speeds and the Debye temperature. The hydrostatic bulk modulus is a single crystal's, in the limit of zero pressure. The minimum conductivity is Cahill's estimate of what vibrations alone would carry in the same solid fully disordered, at high temperature, and isn't the crystal's.", "An elastically stable crystal can still have unstable vibrations.", "The remaining notes are on the crystal's structure and ground state.", "The gap in r²SCAN is typically 20 to 30% too narrow, by our tests."], "structure": {"cell": {"a": 12.232, "b": 3.672, "c": 6.567, "beta": 99.01}, "sites": [["Mg", "2a", 0, 0, 0], ["Mg", "2a", 0.2405, 0, 0.7218], ["Be", "2a", 0.4886, 0, 0.478], ["Be", "2a", 0.7478, 0, 0.2447], ["S", "2a", 0.2009, 0, 0.0758], ["S", "2a", 0.4408, 0, 0.772], ["S", "2a", 0.6644, 0, 0.5063], ["S", "2a", 0.9237, 0, 0.3229]], "relaxed_in": "r²SCAN", "starting_structure": "a calculated one from the Alexandria database"}, "values": {"bulk_modulus_GPa": 75.0, "shear_modulus_GPa": 35.0, "young_modulus_GPa": 90.8, "poisson_ratio": 0.3, "elastically_stable": true, "elastic_constants_GPa": {"C11": 137, "C12": 32.6, "C13": 56.9, "C22": 129, "C23": 50.6, "C33": 132, "C44": 35.4, "C55": 40.9, "C66": 25.4, "C15": 2.4, "C25": 9.3, "C35": -13.1, "C46": 10.1}, "density_g_per_cm3": 2.22, "hydrostatic_bulk_modulus_GPa": 74.7, "bulk_modulus_bounds_GPa": [74.7, 75.3], "shear_modulus_bounds_GPa": [32.5, 37.5], "universal_anisotropy_index": 0.77, "bulk_over_shear_modulus": 2.14, "young_moduli_along_x_y_z_GPa": [110, 103, 89.9], "linear_compressibilities_along_x_y_z_per_TPa": [4.59, 5.23, 3.56], "longitudinal_sound_speed_km_per_s": 7.4, "transverse_sound_speed_km_per_s": 3.97, "mean_sound_speed_km_per_s": 4.43, "debye_temperature_K": 502, "minimum_lattice_thermal_conductivity_W_per_m_K": 1.2}, "ground_state": {"method": "r²SCAN", "program": "dft", "energy_above_hull_meV_per_atom": 82, "magnetic_order": "none"}, "run_times": {"this_property": ["r²SCAN relaxation in a fixed cell for the elastic constants, 9 runs (8 atoms, 128 k-points): from 7 s (2 steps) to 21 s (4 steps) on 16 vCPUs (AMD EPYC), summing to 1.9 min."]}}